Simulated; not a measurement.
{"formula": "Hf2VGa2", "space_group": "P4/mbm", "property": "a calculation that gave no result", "of": {"calculation": "magnetocrystalline anisotropy", "settings": {"functional": "r2SCAN", "self-consistent": false}}, "method": {"name": "magnetocrystalline anisotropy, for the crystal as relaxed in r²SCAN", "program": "dft"}, "notes": ["The remaining notes are on the crystal's structure and ground state.", "r²SCAN can give a metal moments that are too large, or that the real one lacks, and can choose the wrong order."], "structure": {"cell": {"a": 6.893, "c": 3.754}, "sites": [["Hf", "4g", 0.1754, 0.6754, 0], ["V", "2b", 0, 0, 0.5], ["Ga", "4h", 0.3729, 0.8729, 0.5]], "relaxed_in": "r²SCAN", "starting_structure": "a calculated one from the Alexandria database"}, "ground_state": {"method": "r²SCAN", "program": "dft", "energy_above_hull_meV_per_atom": 12, "magnetic_order": "antiferromagnetic"}, "notes_on_the_results": {"notes": ["The anisotropy is not settled, since the spins' response to spin–orbit coupling comes out unstable. An unstable response may be the method's fault, or the calculated collinear order may be no minimum."]}, "run_times": {"this_calculation": ["r²SCAN single point with force-theorem magnetic anisotropy, stopped by an error, 3 runs (20 atoms, 108 k-points, spin-polarised): 64 s to 2.9 min each on 16 vCPUs (Intel Xeon), summing to 5.6 min."]}}